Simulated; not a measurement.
{"formula": "SrAg(CO3)2", "space_group": "C2/c", "property": "lattice thermal conductivity", "of": {"temperature_K": 300}, "method": {"name": "harmonic phonons by finite displacements in r²SCAN", "program": "Our DFT code for the forces and phonopy 4.13 for the interpolation, with our own scripts for the force constants and sums", "known_error": "In our tests of r²SCAN, 11 of 136 crystals with a measured structure had an imaginary mode, and in 7 crystals whose lowest mode was at 20i to 73i cm⁻¹, VASP's lay within 9 cm⁻¹ of it."}, "notes": ["The remaining notes are on the crystal's structure and ground state.", "r²SCAN can choose the wrong magnetic order, or give one to a crystal that really has none."], "caution": "Some of these results are doubtful; see the notes after them.", "structure": {"cell": {"a": 7.885, "b": 10.71, "c": 6.929, "beta": 111.9}, "sites": [["Ag", "4e", 0, 0.1122, 0.25], ["Sr", "4e", 0, 0.5885, 0.25], ["C", "8f", 0.2487, 0.3484, 0.2832], ["O", "8f", 0.1243, 0.3987, 0.1281], ["O", "8f", 0.1477, 0.076, 0.5754], ["O", "8f", 0.2281, 0.2694, 0.7013]], "relaxed_in": "r²SCAN", "starting_structure": "a calculated one from the Alexandria database"}, "values": {"conductivity_W_per_m_K": null}, "ground_state": {"method": "r²SCAN", "program": "our DFT code", "energy_above_hull_meV_per_atom": 69, "magnetic_order": "antiferromagnetic"}, "notes_on_the_results": {"notes": ["No conductivity was calculated, since the Boltzmann equation needs every phonon to be real.", "There are imaginary modes at 5 of the 6 wavevectors that were calculated. The lowest calculated mode is 52i cm⁻¹ at Γ. It has 60% of its kinetic energy on O and 35% on Ag. O moves furthest. So the crystal would distort at 0 K, unless zero-point motion prevents it. Heat can make such a structure stable, which harmonic phonons can't show.", "The remaining notes are on the crystal's structure and ground state.", "Started from a learned potential's guess instead, DFT relaxes the crystal into another form, with space group C2/c and 13.14 Å³ per atom, which is 36 meV per atom lower, and which the energy above the hull doesn't count.", "In r²SCAN, a gap as narrow as this crystal's is often half the real one, or less."]}, "run_times": {"this_property": ["Our DFT code, r²SCAN single point, 139 runs (spin-polarised): from 39 s (20 atoms, 240 k-points) to 2.7 min (40 atoms, 120 k-points) on 16 vCPUs (AMD EPYC), summing to 3.6 h.", "Our DFT code, PBEsol+U single point (20 atoms, 36 k-points, spin-polarised): 18 s on 4 vCPUs (AMD EPYC).", "Our DFT code, PBEsol+U single point (20 atoms, 384 k-points): 16 s on 16 vCPUs (AMD EPYC).", "Our DFT code, PBEsol+U relaxation, 3 runs (20 atoms, spin-polarised): from 31 s (144 k-points, 2 steps) to 45 s (84 k-points, 8 steps) on 16 vCPUs (AMD EPYC), summing to 1.9 min.", "Our DFT code, PBEsol+U single point with band energies, 3 runs (20 atoms, 384 k-points): from 17 s (bands at 11 k-points) to 27 s (bands at 252 k-points) on 16 vCPUs (AMD EPYC), summing to 65 s.", "phonopy, phonon spectrum and thermal properties from given force constants (20 atoms): 3 s on 4 vCPUs (AMD EPYC).", "phonopy, phonon density of states from given force constants (20 atoms): 2 s on 4 vCPUs (AMD EPYC).", "Together these used 58 vCPU-hours."]}}